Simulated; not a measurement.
{"formula": "KNiRhBr6", "space_group": "P312", "property": "band gap", "method": {"name": "HSE06, without phonons or spin–orbit coupling", "program": "dft", "known_error": "In our tests on 44 magnetic insulators of 3d metals, HSE06 missed the measured gap, mostly an edge of absorption, by 0.7 eV on average, and was usually too wide."}, "notes": ["The least direct gap is taken within one spin.", "HSE06's band edges were sought on its k-mesh, at points where the ground state's bands lie at or near their edges, and where its own levels pointed to a narrower gap. So a place that symmetry doesn't fix is usually taken from those bands, and is only rough.", "Excitations within a partly filled d shell can absorb light far below this gap.", "Coordinates of k are in the reciprocal axes of the conventional cell.", "The remaining notes are on the crystal's structure and ground state.", "r²SCAN+U+rVV10 can choose the wrong magnetic order, or give one to a crystal that really has none."], "caution": "The crystal's structure or ground state is in some doubt; see the notes after the results.", "structure": {"cell": {"a": 6.491, "c": 7.224}, "sites": [["K", "1a", 0, 0, 0], ["Ni", "1d", "1/3", "2/3", 0.5], ["Rh", "1f", "2/3", "1/3", 0.5], ["Br", "6l", 0.3661, 0.0068, 0.3027]], "relaxed_in": "r²SCAN+U+rVV10 (U = 2.4 eV on Ni)", "starting_structure": "a calculated one from the Alexandria database"}, "values": {"band_gap_eV": 2.98, "gap_type": "between opposite spins", "valence_top_at": "near k = (0.32, 0.32, 0.01)", "conduction_bottom_at": "near k = (0.34, 0.33, 0.32)", "least_direct_gap_eV": 3.05, "least_direct_gap_at": "near k = (0.32, 0.32, 0.19)", "sizes_of_the_largest_moments_within_atomic_spheres_μB": {"Ni": 1.65}}, "ground_state": {"method": "r²SCAN+U+rVV10", "program": "dft", "energy_above_hull_meV_per_atom": 39, "band_gap_eV": 1.9, "magnetic_order": "ferromagnetic", "kind_of_order_is_decided_in_this_method": false}, "notes_on_the_results": {"notes": ["The valence top is in the minority spin, and the conduction bottom in the other.", "At their nearest, the two edges' k-points lie 0.27 Å⁻¹ apart.", "The remaining notes are on the crystal's structure and ground state.", "The magnetic order is undecided, since the lowest states are too close to rank with confidence."]}, "run_times": {"this_property": ["HSE06 single point with band energies (9 atoms, 48 k-points, bands at 5 k-points, spin-polarised): 1.7 min on 16 vCPUs (Intel Xeon)."]}}